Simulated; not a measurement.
{"formula": "Ba2NpO5", "space_group": "C2/c", "property": "electric field gradients and quadrupole couplings", "method": {"name": "r²SCAN+U (U = 1 eV on Np)", "program": "dft", "known_error": "In our tests on 74 crystals, none a known magnet or with a U, 83 quadrupole couplings lay typically 10% from the measured ones, but small ones can be far off, and in four salts with nearly degenerate d orbitals Fe's Mössbauer splittings were mostly 1.6 to 3 times too large."}, "notes": ["The gradients are for atoms at rest. Vzz is the tensor's principal value of largest size. A coupling is the size of eQVzz/h, for the isotope's tabulated quadrupole moment Q (Stone, IAEA, INDC(NDS)-0833, 2021). A site's number counts its element's sites in the structure's order.", "Spin–orbit coupling is left out, which can move the gradients at and beside Np. In our tests it moved some heavy elements' by next to nothing, and Bi's in Bi₂Se₃ by over half.", "The gradients are those of the magnetic state, whose order, uneven filling of the orbitals or slight distortion can give a site a gradient or an asymmetry that the structure's symmetry forbids. Where it makes a site's atoms differ, the largest is given. An NQR line leaves out the hyperfine field of that order, which would split it.", "The remaining notes are on the crystal's structure and ground state.", "The ground state's moments on neptunium are the spins alone, without the orbital moments that spin–orbit coupling brings. The real moments on neptunium, and their order, may be quite different, or they may vanish.", "With spin–orbit coupling a gap in r²SCAN+U is usually too narrow, so it needn't be nearer the real one than the gap without.", "r²SCAN+U can choose the wrong magnetic order, or give one to a crystal that really has none."], "caution": "Some of these results are doubtful; see the notes after them.", "structure": {"cell": {"a": 12.176, "b": 5.971, "c": 8.443, "beta": 109.88}, "sites": [["Ba", "8f", 0.1666, 0.4651, 0.3317], ["Np", "4a", 0, 0, 0], ["O", "4e", 0, 0.1106, 0.25], ["O", "8f", 0.1279, 0.2198, 0.0335], ["O", "8f", 0.1288, 0.2358, 0.5926]], "relaxed_in": "r²SCAN+U (U = 1 eV on Np)", "starting_structure": "a calculated one from the Alexandria database"}, "values": {"sites": {"Ba": {"Vzz_1e21_V_per_m2": 11.8, "asymmetry": 0.23, "isotope": "137Ba", "quadrupole_coupling_size_MHz": 67.6, "highest_NQR_line_MHz": 34.1}, "Np": {"Vzz_1e21_V_per_m2": null}, "O1": {"Vzz_1e21_V_per_m2": 2.14, "asymmetry": 0.87, "Vzz_axis": "along c", "isotope": "17O", "quadrupole_coupling_size_MHz": 1.33, "highest_NQR_line_MHz": 0.358}, "O2": {"Vzz_1e21_V_per_m2": 2.87, "asymmetry": 0.41, "Vzz_axis": "towards a neighbouring Np", "isotope": "17O", "quadrupole_coupling_size_MHz": 1.78, "highest_NQR_line_MHz": 0.517}, "O3": {"Vzz_1e21_V_per_m2": 2.61, "asymmetry": 0.66, "Vzz_axis": "towards a neighbouring Np", "isotope": "17O", "quadrupole_coupling_size_MHz": 1.62, "highest_NQR_line_MHz": 0.453}}}, "ground_state": {"method": "r²SCAN+U", "program": "dft", "energy_above_hull_meV_per_atom": 0, "magnetic_order": "antiferromagnetic"}, "notes_on_the_results": {"notes": ["In 10²¹ V/m², Vzz comes out as +34.5 (asymmetry 0.56) at Np. That isn't given as a value, since the f shell may be partly filled, and this calculation can't be relied on for which of its orbitals are filled.", "By Löwdin's projections, O1's p orbital along the axis of Vzz holds 1.53 electrons, and the two across it 1.64 each on average; O2's p orbital along the axis of Vzz holds 1.50 electrons, and the two across it 1.63 each on average; O3's p orbital along the axis of Vzz holds 1.53 electrons, and the two across it 1.64 each on average. These counts move charge from anions to cations, so they compare only between sites with like neighbours, and to about 0.03 electron. In our tests an imbalance of under 0.2 electron followed the gradient poorly.", "Where the asymmetry is near 1, Vzz's sign and axis say little.", "The remaining notes are on the crystal's structure and ground state.", "The electrons with a U may settle in several states, and this is the lowest that a search found in this cell."]}, "run_times": {"this_property": ["r²SCAN+U single point with electric field gradients (16 atoms, 162 k-points, spin-polarised): 1.8 min on 16 vCPUs (Intel Xeon).", "r²SCAN+U single point (16 atoms, 162 k-points, spin-polarised): 1.8 min on 16 vCPUs (Intel Xeon).", "Together these used 58 vCPU-minutes."]}}